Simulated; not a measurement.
{"formula": "Bi2SbS4Br", "space_group": "C2/m", "property": "effective masses", "method": {"name": "r²SCAN+rVV10 without spin–orbit coupling or phonons, as the bare bands' conductivity masses, averaged over each edge's carriers at 300 K", "program": "The DFT code and BoltzTraP2 26.3.1", "known_error": "Without spin–orbit coupling, masses in compounds of Tl, Pb, Bi, Po or At can be far off, and in our tests on two lead chalcogenides were about four times the measured ones or more."}, "notes": ["A carrier's mass is the harmonic mean over directions.", "The distance to the next band is the least at one k-point, among the states within 0.1 eV of the edge.", "Spin–orbit coupling on its heavy atoms can change the masses markedly.", "Coordinates of k are in the reciprocal axes of the conventional cell.", "The remaining notes are on the crystal's structure and ground state.", "Without spin–orbit coupling, the gap in r²SCAN+rVV10 of a compound of Pb, Bi or Po can be far wider than the real one, as it is in PbTe and Bi₂Te₃.", "With spin–orbit coupling a gap in r²SCAN+rVV10 is usually too narrow, so it needn't be nearer the real one than the gap without."], "caution": "Some of these results are doubtful; see the notes after them.", "structure": {"cell": {"a": 12.74, "b": 3.976, "c": 8.444, "beta": 113.22}, "sites": [["Bi", "4i", 0.2082, 0, 0.7216], ["Sb", "2a", 0, 0, 0], ["S", "4i", 0.1648, 0, 0.3273], ["S", "4i", 0.369, 0, 0.0551], ["Br", "2d", 0, 0.5, 0.5]], "relaxed_in": "r²SCAN+rVV10", "starting_structure": "a calculated one, made by putting other elements into a structure from the Materials Project or the Crystallography Open Database and relaxing it with the learned potential PET-OMat"}, "values": {"electron_mass_mₑ": 0.18, "electron_masses_by_direction_mₑ": {"along b": 0.13, "at 3° from a": 0.16, "at 3° from the normal to the ab plane": 0.32}, "electron_density_of_states_mass_mₑ": 0.18, "effective_density_of_conduction_states_at_300_K_per_cm3": 1.9e+18, "conduction_bottom_at": "zone-boundary point k = (1, 0, −0.5)", "distance_to_the_next_conduction_band_eV": 0.84, "hole_mass_mₑ": 0.32, "hole_masses_by_direction_mₑ": {"at 4° from c": 0.29, "along b": 0.3, "at 4° from the normal to the bc plane": 0.41}, "hole_density_of_states_mass_mₑ": 0.52, "effective_density_of_valence_states_at_300_K_per_cm3": 9.5e+18, "valence_top_at": "near k = (0.02, 0.26, −0.49)", "distance_to_the_next_valence_band_eV": 1.02}, "ground_state": {"method": "r²SCAN+rVV10", "program": "dft", "energy_above_hull_meV_per_atom": 29, "magnetic_order": "none"}, "notes_on_the_results": {"notes": ["Spin–orbit coupling may invert these bands, which would make these masses false."]}, "run_times": {"this_property": ["r²SCAN+rVV10 single point with band energies, 5 runs (8 atoms, 120 k-points): from 8 s (bands at 86 k-points) to 22 s (bands at 320 k-points) on 16 vCPUs (Intel Xeon), summing to 74 s.", "r²SCAN+rVV10 single point with band energies (8 atoms, 120 k-points, bands at 1 k-point): 13 s on 4 vCPUs (Intel Xeon).", "BoltzTraP2, band interpolation and Boltzmann transport (8 atoms, 2 bands, 604 irreducible k-points): 4 s on 4 vCPUs (AMD EPYC).", "Together these used 21 vCPU-minutes."]}}